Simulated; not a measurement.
{"formula": "LaPdAl4", "space_group": "Cmcm", "property": "surface energy and work function", "of": {"face": "(0 1 0)", "termination": "half a plane of Al, with Al at 1.20 Å beneath it as cut"}, "method": {"name": "r²SCAN on a slab", "program": "dft", "known_error": "In our r²SCAN tests, work functions were 0.2 eV too low on average and up to 0.7 (37 faces of 16 crystals), and five elements' mean surface energies within 21% of measurement; compounds' are untested."}, "notes": ["The surface stress is rough: in our test on one face of a metal, it went from 0.8 to 1.9 N/m with the mesh and the thickness.", "The cut leaves half of one plane on each side, and a face that ends in a whole plane can have very different values.", "The cut breaks 20.6 Al–Al (2.98 to 3.03 Å) and 20.6 La–Al (3.03 to 3.29 Å) bonds per nm², for the two new faces together.", "The slab is bare and stoichiometric. A learned potential (PET-OMat) chose its cut and starting positions, from which r²SCAN relaxed it. A reconstruction may have been missed, and no other thickness was tried."], "structure": {"cell": {"a": 4.286, "b": 16.103, "c": 6.782}, "sites": [["La", "4c", 0, 0.386, 0.25], ["Pd", "4c", 0, 0.7241, 0.25], ["Al", "4a", 0, 0, 0], ["Al", "4c", 0, 0.5744, 0.25], ["Al", "8f", 0, 0.1865, 0.0542]], "relaxed_in": "r²SCAN", "starting_structure": "a calculated one from the Alexandria database", "slab": {"atoms": 48, "thickness_A": 16.1, "surface_cell": {"a": 6.78, "b": 8.57, "gamma": 90.0}}}, "values": {"surface_energy_J_per_m2": 1.18, "work_function_eV": 4.0, "tensile_surface_stress_averaged_over_directions_N_per_m": -0.1, "outer_atoms_move_out_from_slab_middle_A": {"Al": -0.39}}, "ground_state": {"method": "r²SCAN", "program": "dft", "energy_above_hull_meV_per_atom": 39, "magnetic_order": "none"}, "notes_on_the_results": {"notes": ["Another cut of this face gives 1.25 J/m², as the mean of its two sides."]}, "run_times": {"this_property": ["The learned potential PET-OMat, first guess at the structure, which DFT may not use (12 atoms): 36 s on 4 vCPUs (AMD EPYC).", "The learned potential PET-OMat, screening and relaxations of candidate slabs, 3 runs (at most 112 atoms): from 28 s (1 face) to 5.3 min (14 faces) on 16 vCPUs, summing to 6.5 min.", "r²SCAN relaxation in a fixed cell, 5 runs (cell with vacuum): from 17 s (24 atoms, 54 k-points, 4 steps) to 89 s (24 atoms, 45 k-points, 5 steps) on 16 vCPUs, summing to 5.1 min.", "r²SCAN single point, 10 runs: from 14 s (12 atoms, 910 k-points) to 2.1 min (24 atoms, 104 k-points, cell with vacuum) on 16 vCPUs, summing to 8.0 min.", "Together these used 5.3 vCPU-hours.", "These runs were for 5 cuts of its faces together."]}}